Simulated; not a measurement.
{"about": "The threshold displacement energy is the least kinetic energy that one atom of a crystal has to be given for a defect to be left behind. It decides which ions and electrons damage the crystal in plasma etching, ion implantation and electron microscopy, and it depends strongly on the direction of the kick.", "case": "S, bonded to 3 Mo, in MoS2 (2H structure), kicked in one direction (about 3° off [1 1 −2 0], 47° from pointing at a bonded neighbour)", "series": ["Displacing S, bonded to 3 Mo, in MoS2 (2H structure), as the kick's direction (indexed in hexagonal axes) changes", "Displacing an atom X, bonded to 3 A, in crystals AX2 of the 2H structure, with the kick's direction fixed (about 3° off [1 1 −2 0], 47° from pointing at a bonded neighbour), as the crystal changes"], "method": "Born–Oppenheimer molecular dynamics in r²SCAN, in VASP (plane waves to 300 eV, the PAW files Mo_pv, S, the Γ point alone, no spin, and Gaussian smearing of 0.1 eV), in a cell of 168 atoms at the lattice constants of r²SCAN+rVV10. One atom of the relaxed crystal is given the kick, and our own velocity Verlet integrator moves the atoms on VASP's forces. Friction on the half of the atoms that lie farthest from the kick stands in for the rest of the crystal. A trajectory ends once every atom is back on a site of its own element, though not necessarily its first one, or once the damage has stopped changing. What is left is then relaxed, and counts as damage if an atom is still out of place and the cell lies over 0.5 eV above the perfect one. The kick is raised in strides of 20%, or more while no atom gets far, and the first stride that leaves damage is halved. Where an atom first went over 1.8 bonds and came back, at under two thirds of the threshold, the kicks 9.5% on either side are tried too. This direction was run again in a slightly larger cell of another shape. The first, which other directions use, repeats along the kick after only five S atoms, and in WSe2 a chain of replacements moved all five. This is the bulk crystal, in which the next layer stops an atom that would leave a monolayer.", "limits": "The nuclei are classical and start at rest, with no thermal or zero-point motion, which would blur the threshold. The electrons stay in their lowest state without spin, so excited states and doping play no part. The cell as a whole is neutral, though a vacancy and an interstitial in it can take opposite charges. Damage counts as lasting if it's still there at the end, however small the barrier to its healing, so much of it may not survive at room temperature. A stronger kick doesn't always leave more damage, and a narrow window of damage can be missed between the kicks that were tried, or below them.", "tests_of_the_method": "The cell's size, the friction and the rules for ending a trajectory were tested without DFT, on 180 thresholds in eight classical models of Si, diamond, SiC, GaN, CdTe, quartz and MgO, against longer runs in cells of about 4,000 atoms with no friction, and with the damage relaxed in both. Of the thresholds for any damage, 60% were the same and 86% within 20%, but 8% differed by over a factor of 1.5, and those for a vacancy and an interstitial did about as well. In the same models a search in steps of 9.5% found a lower window of damage in a tenth of the cases, a median 30% lower. The PAW files' errors at short range are from two free atoms' energy in r²SCAN, in VASP at 400 eV, less that with all electrons, in PySCF. Of 24 relaxed vacancy–interstitial pairs that were drawn at random (in Al2O3, AlN, GaAs, Ge, MgO, Si3N4, SiC, SiGe, SiO2), and run for 0.5 ps at about 250 K, 24 lasted. ", "lab_check": "In crystals of this sort these thresholds haven't been checked against measurements. In oxides, the same method's least thresholds for O came out 60% and 72% under two measured ones.", "crystal_in_r²SCAN": {"name": "MoS2 (2H structure)", "axes_in_which_directions_are_indexed_Å": {"a": [3.173, 0.0, 0.0], "b": [-1.587, 2.748, 0.0], "c": [0.0, 0.0, 12.435]}, "volume_per_atom_Å³": 18.07, "masses_Da": {"Mo": 95.95, "S": 32.06}, "shortest_distance_between_the_supercell's_images_Å": 15.0, "the_struck_atom's_bonds_Å": {"Mo": [2.4, 2.4, 2.4]}, "note": "The cell, and so its axes and volume, are r²SCAN+rVV10's.", "the_struck_atom's_Bader_charge": -0.61, "mean_Bader_charges": {"Mo": 1.23, "S": -0.61}}, "direction": {"name": "about 3° off [1 1 −2 0], 47° from pointing at a bonded neighbour", "unit_vector": [0.454, 0.891, -0.003], "atoms_near_its_line": [{"element": "Mo", "ahead_Å": 1.63, "aside_Å": 1.77}, {"element": "S", "ahead_Å": 3.17, "aside_Å": 0.17}, {"element": "Mo", "ahead_Å": 4.8, "aside_Å": 1.7}]}, "threshold_displacement_energy_in_r²SCAN": {"for_any_lasting_damage": {"eV": 21.6, "between_eV": [20.6, 22.6]}, "for_a_vacancy_and_an_interstitial": {"eV": 21.6, "between_eV": [20.6, 22.6]}, "about": "Each is the middle of the two kicks that it lies between. The second needs an empty site: one that is left over when as many sites as possible are each given an atom of their own, within 0.8 of their shortest bond, or 0.65 for an atom of another element that has a nearer site. The second is usually sought up to three times the first, or 153 eV. The first also counts switched bonds and swapped atoms, if they cost over 0.5 eV. Either counts damage among any of the crystal's elements, and not only the struck one."}, "kicks_tried_in_r²SCAN": [{"kick_eV": 6.91, "outcome": "no damage: the crystal healed", "farthest_move_of_the_struck_atom_Å": 1.4, "most_kinetic_energy_of_another_atom_eV": 1.3, "fs": 125, "steps": 39, "drift_in_energy_as_percent_of_the_kick": -0.7}, {"kick_eV": 9.95, "outcome": "no damage: the crystal healed", "farthest_move_of_the_struck_atom_Å": 2.17, "most_kinetic_energy_of_another_atom_eV": 1.8, "fs": 219, "steps": 66, "drift_in_energy_as_percent_of_the_kick": -1.1}, {"kick_eV": 11.9, "outcome": "no damage: the crystal healed", "farthest_move_of_the_struck_atom_Å": 2.61, "most_kinetic_energy_of_another_atom_eV": 1.5, "fs": 477, "steps": 120, "drift_in_energy_as_percent_of_the_kick": -1.5}, {"kick_eV": 14.3, "outcome": "no damage: the crystal healed", "farthest_move_of_the_struck_atom_Å": 2.84, "most_kinetic_energy_of_another_atom_eV": 2.2, "fs": 293, "steps": 100, "drift_in_energy_as_percent_of_the_kick": -1.5}, {"kick_eV": 17.2, "outcome": "no damage: the crystal healed", "farthest_move_of_the_struck_atom_Å": 3.01, "most_kinetic_energy_of_another_atom_eV": 3.9, "fs": 420, "steps": 125, "drift_in_energy_as_percent_of_the_kick": -1.5}, {"kick_eV": 20.6, "outcome": "no damage: the crystal healed, after 2 S atoms had changed places", "farthest_move_of_the_struck_atom_Å": 3.93, "most_kinetic_energy_of_another_atom_eV": 6.3, "fs": 462, "steps": 143, "drift_in_energy_as_percent_of_the_kick": -1.7}, {"kick_eV": 22.6, "outcome": "damage (empty sites: 1 S; atoms between sites or sharing one: 1 S)", "farthest_move_of_the_struck_atom_Å": 3.54, "most_kinetic_energy_of_another_atom_eV": 7.7, "stored_energy_eV": 6.04, "fs": 1020, "steps": 240, "drift_in_energy_as_percent_of_the_kick": -1.2}, {"kick_eV": 24.8, "outcome": "damage (empty sites: 1 S; atoms between sites or sharing one: 1 S)", "farthest_move_of_the_struck_atom_Å": 3.48, "most_kinetic_energy_of_another_atom_eV": 9.5, "stored_energy_eV": 6.04, "fs": 799, "steps": 205, "drift_in_energy_as_percent_of_the_kick": -1.2}], "course_of_the_weakest_damaging_kick_in_r²SCAN": {"kick_eV": 22.6, "columns": ["fs", "the struck atom's distance from its site, Å", "its kinetic energy, eV", "the cell's potential energy, eV"], "rows": [[3.88, 0.45, 21.36, 1.24], [5.88, 0.67, 19.84, 2.74], [7.97, 0.89, 17.91, 4.62], [12.5, 1.33, 14.21, 7.9], [17.7, 1.75, 8.82, 11.48], [26.26, 2.11, 5.53, 8.25], [39.02, 2.53, 4.02, 12.22], [59.27, 3.11, 0.59, 16.96], [89.18, 3.16, 0.47, 19.45], [133.33, 2.68, 2.33, 16.14], [196.48, 2.85, 1.1, 12.6], [294.46, 2.58, 0.97, 14.3], [443.72, 2.86, 0.12, 12.12], [664.68, 3.01, 0.34, 11.07], [993.79, 3.21, 0.18, 9.75]], "highest_potential_energy": {"eV": 19.45, "as_percent_of_the_kick": 86, "fs": 89.2, "the_struck_atom's_distance_from_its_site_Å": 3.16}, "most_kinetic_energy_of_another_atom": {"element": "S", "eV": 7.74, "fs": 26.3}, "closest_approaches_Å": {"Mo–Mo": 2.78, "Mo–S": 1.82, "S–S": 1.54}, "error_of_the_PAW_files_for_two_free_atoms_that_close_as_percent_of_the_kick": {"Mo–S": -0.2, "S–S": -1.3}}, "what_it_leaves_in_r²SCAN": {"kick_eV": 22.6, "the_struck_atom_ends": "on another site of its own element, 3.2 Å from its start", "empty_sites": [{"element": "S", "from_the_struck_atom's_site_Å": 0.0}], "atoms_out_of_place": 1, "those_atoms": [{"atom": "another S (number 8)", "moved_Å": 3.47, "nearest_site": "S", "from_that_site_Å": 1.36, "from_the_nearest_empty_site_or_its_periodic_image_Å": 6.51, "neighbours_Å": [["S", 1.86]]}], "atoms_that_took_a_like_atom's_site": 1, "stored_energy_eV": 6.04, "stored_as_percent_of_the_kick": 27}, "energies_by_method": {"about": "Single points in VASP, without spin, on the r²SCAN structures from the kick of 22.6 eV, each less the perfect cell's energy in the same method. They show how far the methods agree on the energies behind the threshold, and aren't thresholds themselves.", "potential_energy_of_its_highest_frame": {"r²SCAN": {"eV": 19.45}, "PBEsol": {"eV": 18.0, "percent_over_r²SCAN": -7.5}, "RPBE": {"eV": 18.23, "percent_over_r²SCAN": -6.2}, "HSE06": {"eV": 20.54, "percent_over_r²SCAN": 5.6}, "with_other_settings": {"r²SCAN on four k-points": {"eV": 19.48, "percent_over_r²SCAN": 0.2}, "r²SCAN at 500 eV, with the PAW files Mo_sv_GW, S_h": {"eV": 19.48, "percent_over_r²SCAN": 0.2}}, "the_methods_agree_on_its_sign": true}, "energy_stored_in_the_relaxed_damage": {"r²SCAN": {"eV": 6.04}, "PBEsol": {"eV": 5.6, "percent_over_r²SCAN": -7.4}, "RPBE": {"eV": 5.89, "percent_over_r²SCAN": -2.6}, "HSE06": {"eV": 6.08, "percent_over_r²SCAN": 0.6}, "with_other_settings": {"r²SCAN on four k-points": {"eV": 6.04, "percent_over_r²SCAN": 0.0}, "r²SCAN at 500 eV, with the PAW files Mo_sv_GW, S_h": {"eV": 6.11, "percent_over_r²SCAN": 1.0}}, "the_methods_agree_on_its_sign": true}, "spin": "In r²SCAN, a start from parallel moments on the atoms around the damage finds no lower state with spin."}, "projectiles_from_r²SCAN's_threshold_for_any_damage": {"about": "The least energy with which each could hand a free atom of this element 21.6 eV, in one head-on collision. These aren't a real ion's thresholds: it loses energy on its way in and pushes on several atoms at once, but in a compound can hand on more by way of another element's atom.", "ions_eV": {"H": 183.0, "He": 54.7, "B": 28.6, "F": 23.1, "Ar": 21.9, "As": 25.7, "Xe": 34.2}, "electron_keV": 253.0}, "structures": {"about": "Lengths are in Å, positions are Cartesian, and atoms are counted from 0.", "primitive_cell": {"symbols": ["Mo", "Mo", "S", "S", "S", "S"], "cell": [[3.1732, 0.0, 0.0], [-1.5866, 2.7481, 0.0], [0.0, 0.0, 12.4355]], "positions": [[0.0, 1.832, 3.1089], [1.5866, 0.916, 9.3266], [0.0, 1.832, 7.7709], [1.5866, 0.916, 4.6646], [1.5866, 0.916, 1.5531], [0.0, 1.832, 10.8823]]}, "struck_atom_of_the_primitive_cell": 2, "supercell_in_primitive_vectors": [[1, 3, -1], [3, 3, 1], [6, 2, 0]], "struck_atom_of_the_supercell": {"number": 2, "starts_at": [0.0, 1.832, 7.773]}, "supercell_after_the_kick_of_22.6_eV": {"symbols": ["Mo", "Mo", "S", "S", "S", "S", "Mo", "Mo", "S", "S", "S", "S", "Mo", "Mo", "S", "S", "S", "S", "Mo", "Mo", "S", "S", "S", "S", "Mo", "Mo", "S", "S", "S", "S", "Mo", "Mo", "S", "S", "S", "S", "Mo", "Mo", "S", "S", "S", "S", "Mo", "Mo", "S", "S", "S", "S", "Mo", "Mo", "S", "S", "S", "S", "Mo", "Mo", "S", "S", "S", "S", "Mo", "Mo", "S", "S", "S", "S", "Mo", "Mo", "S", "S", "S", "S", "Mo", "Mo", "S", "S", "S", "S", "Mo", "Mo", "S", "S", "S", "S", "Mo", "Mo", "S", "S", "S", "S", "Mo", "Mo", "S", "S", "S", "S", "Mo", "Mo", "S", "S", "S", "S", "Mo", "Mo", "S", "S", "S", "S", "Mo", "Mo", "S", "S", "S", "S", "Mo", "Mo", "S", "S", "S", "S", "Mo", "Mo", "S", "S", "S", "S", "Mo", "Mo", "S", "S", "S", "S", "Mo", "Mo", "S", "S", "S", "S", "Mo", "Mo", "S", "S", "S", "S", "Mo", "Mo", "S", "S", "S", "S", "Mo", "Mo", "S", "S", "S", "S", "Mo", "Mo", "S", "S", "S", "S", "Mo", "Mo", "S", "S", "S", "S"], "cell": [[-1.5866, 8.2442, -12.4355], [4.7598, 8.2442, 12.4355], [15.8659, 5.4961, 0.0]], "positions": [[0.0, 1.83, 3.08], [1.53, 0.95, 9.4], [1.56, 4.58, 7.95], [1.59, 0.94, 4.64], [1.58, 0.89, 1.54], [-0.02, 1.8, 10.98], [1.58, 4.56, 2.97], [3.14, 3.66, 9.46], [3.15, 7.36, 6.41], [3.17, 3.7, 4.56], [3.17, 3.61, 1.45], [1.54, 4.49, 11.07], [4.77, 4.56, 2.97], [6.34, 3.66, 9.38], [4.72, 4.63, 7.93], [6.32, 3.68, 4.6], [6.38, 3.63, 1.49], [4.79, 4.49, 11.03], [3.17, 7.33, 2.93], [4.82, 6.37, 9.59], [3.16, 7.32, 8.27], [4.79, 6.39, 4.46], [4.79, 6.4, 1.4], [3.17, 7.33, 11.12], [1.57, 10.09, 2.98], [3.17, 9.24, 9.59], [1.64, 10.04, 7.92], [3.17, 9.2, 4.45], [3.17, 9.19, 1.41], [1.52, 10.15, 11.03], [7.93, 4.58, 3.07], [9.52, 3.67, 9.32], [7.9, 4.6, 7.81], [9.49, 3.67, 4.66], [9.54, 3.65, 1.56], [7.96, 4.57, 10.91], [6.36, 7.33, 2.98], [7.95, 6.42, 9.39], [6.29, 7.31, 7.91], [7.9, 6.42, 4.6], [7.98, 6.4, 1.49], [6.44, 7.35, 11.02], [4.78, 10.09, 2.98], [6.35, 9.17, 9.43], [4.71, 10.04, 7.92], [6.32, 9.14, 4.56], [6.39, 9.18, 1.45], [4.83, 10.15, 11.03], [3.18, 12.82, 3.08], [4.76, 11.93, 9.39], [3.17, 12.83, 7.84], [4.76, 11.87, 4.61], [4.78, 11.96, 1.5], [3.17, 12.87, 10.93], [9.52, 7.33, 3.09], [11.13, 6.42, 9.32], [9.51, 7.33, 7.79], [11.09, 6.42, 4.67], [11.12, 6.4, 1.56], [9.56, 7.33, 10.9], [7.94, 10.08, 3.07], [9.53, 9.16, 9.34], [7.9, 10.05, 7.81], [9.5, 9.16, 4.64], [9.54, 9.16, 1.54], [7.98, 10.11, 10.91], [6.35, 12.83, 3.09], [7.93, 11.92, 9.33], [6.31, 12.82, 7.79], [7.92, 11.89, 4.65], [7.95, 11.93, 1.54], [6.37, 12.87, 10.89], [4.76, 15.57, 3.11], [6.34, 14.68, 9.32], [4.71, 15.66, 7.8], [6.34, 14.65, 4.66], [6.35, 14.67, 1.56], [4.77, 15.59, 10.91], [12.69, 7.33, 3.12], [14.32, 6.44, 9.39], [12.78, 7.34, 7.8], [14.29, 6.42, 4.66], [14.26, 6.4, 1.56], [12.7, 7.31, 10.91], [11.11, 10.07, 3.11], [12.72, 9.14, 9.36], [11.13, 10.06, 7.79], [12.71, 9.17, 4.65], [12.67, 9.15, 1.55], [11.11, 10.08, 10.89], [9.52, 12.82, 3.11], [11.11, 11.91, 9.32], [9.52, 12.81, 7.76], [11.11, 11.91, 4.66], [11.09, 11.9, 1.55], [9.52, 12.84, 10.86], [7.93, 15.57, 3.11], [9.52, 14.66, 9.29], [7.92, 15.59, 7.75], [9.52, 14.65, 4.67], [9.52, 14.66, 1.56], [7.94, 15.57, 10.85], [6.35, 18.32, 3.06], [7.91, 17.41, 9.33], [6.25, 18.38, 7.84], [7.92, 17.42, 4.65], [7.94, 17.38, 1.54], [6.33, 18.26, 10.94], [14.28, 10.08, 3.07], [15.87, 9.1, 9.46], [14.35, 10.01, 7.85], [15.89, 9.18, 4.6], [15.83, 9.13, 1.49], [14.27, 10.06, 10.96], [12.69, 12.82, 3.08], [14.28, 11.9, 9.4], [12.73, 12.8, 7.79], [14.31, 11.92, 4.6], [14.23, 11.89, 1.49], [12.66, 12.83, 10.89], [11.11, 15.57, 3.11], [12.7, 14.65, 9.32], [11.12, 15.57, 7.75], [12.71, 14.65, 4.65], [12.67, 14.66, 1.54], [11.1, 15.57, 10.85], [9.52, 18.32, 3.09], [11.1, 17.41, 9.31], [9.49, 18.35, 7.78], [11.1, 17.41, 4.66], [11.11, 17.39, 1.55], [9.52, 18.28, 10.88], [15.85, 12.82, 2.98], [17.38, 11.86, 9.59], [15.93, 12.8, 7.92], [17.42, 11.89, 4.45], [17.43, 11.89, 1.4], [15.77, 12.85, 11.03], [14.27, 15.57, 3.07], [15.87, 14.66, 9.43], [14.33, 15.55, 7.81], [15.9, 14.63, 4.57], [15.82, 14.68, 1.46], [14.23, 15.6, 10.91], [12.69, 18.32, 3.11], [14.28, 17.41, 9.33], [12.7, 18.33, 7.76], [14.28, 17.39, 4.65], [14.26, 17.42, 1.55], [12.68, 18.33, 10.87], [15.86, 18.32, 3.1], [17.44, 17.42, 9.4], [15.89, 18.32, 7.79], [17.46, 17.37, 4.61], [17.44, 17.46, 1.5], [15.83, 18.36, 10.9], [14.28, 21.07, 3.12], [15.87, 20.17, 9.32], [14.28, 21.08, 7.76], [15.86, 20.14, 4.67], [15.86, 20.17, 1.57], [14.28, 21.08, 10.87], [17.45, 21.07, 3.12], [19.03, 20.19, 9.36], [17.5, 21.14, 7.8], [19.04, 20.13, 4.66], [19.04, 20.17, 1.56], [17.43, 21.1, 10.91]]}}, "run_times": ["r²SCAN+rVV10 relaxation of the crystal's own cell in VASP (6 atoms): 153 s on 16 vCPUs (AMD EPYC).", "r²SCAN relaxation in VASP (168 atoms): 614 s on 32 vCPUs (AMD EPYC).", "a leg of a r²SCAN trajectory in VASP, 11 runs (168 atoms): 379 to 7,256 s each on 32 vCPUs (AMD EPYC, Intel Xeon).", "r²SCAN relaxation after a trajectory, in VASP, 2 runs (168 atoms): 826 to 866 s each on 32 vCPUs (AMD EPYC).", "single points in VASP (r²SCAN, PBEsol, RPBE), 3 runs (168 atoms): 268 to 305 s each on 32 vCPUs (AMD EPYC, Intel Xeon).", "single point in VASP (r²SCAN), 7 runs (168 atoms): 514 to 1,558 s each on 32 vCPUs (AMD EPYC, Intel Xeon).", "single points in VASP (r²SCAN, HSE06), 3 runs (168 atoms): 2,937 to 5,482 s each on 32 vCPUs (AMD EPYC).", "r²SCAN single point in VASP, with Bader's charges by critic2 (168 atoms): 281 s on 32 vCPUs (AMD EPYC)."]}